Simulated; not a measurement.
{"formula": "MgRh2Al2", "space_group": "P4/mbm", "property": "optical response and colour of a metal", "method": {"name": "r²SCAN", "program": "dft", "known_error": "In our tests on 21 metals, its reflectance near 633 nm missed the measured one by 4 percentage points in the median, but by 19 to 28 in copper, TiN and AuAl₂, and in an earlier test by 38 in VN."}, "notes": ["The spectrum is that of independent particles, without local fields or spin–orbit coupling. The free electrons' damping isn't calculated, but taken as 0.1 eV. The transitions between bands are smeared by 0.1 eV, and their lifetimes, which would smooth peaks and dips, are left out.", "A reflectance is a flat surface's at normal incidence, and the colour is that of its mirror reflection in daylight. They and ε are means over polarisations. The film is free-standing and has that mean ε, and the sunlight is AM1.5G. The sphere is far smaller than the wavelength, and a value for a range is a mean over photon energy.", "The lowest plasmon is taken as the first energy at which ε₁ rises through zero with an ε₂ under 2, or under 5 if that zero is sharp. The strongest peak of energy loss can lie far higher. Over 8 eV ε₁ often grazes zero, so the plasmon can be many eV wide, and another zero could have counted. Its energy hasn't been tested against measurement."], "structure": {"cell": {"a": 7.161, "c": 2.876}, "sites": [["Mg", "2a", 0, 0, 0], ["Rh", "4h", 0.1628, 0.6628, 0.5], ["Al", "4g", 0.3676, 0.8676, 0]], "relaxed_in": "r²SCAN", "starting_structure": "a calculated one from the Alexandria database"}, "values": {"unscreened_plasma_energy_of_free_electrons_eV": 5.27, "least_unscreened_plasma_energy_over_polarisations_eV": 4.35, "polarisation_of_plasmon_and_onset": "across c", "lowest_plasmon_eV": 16.26, "interband_onset_eV": null, "reflectance_percent": {"450 nm": 50, "550 nm": 53, "633 nm": 56, "650 nm": 56}, "permittivity_at_633_nm": {"ε1": -7.3, "ε2": 13}, "interband_ε2": {"0.5 eV": 66, "0.75 eV": 34, "1 eV": 21, "1.25 eV": 16, "1.5 eV": 16, "2 eV": 12, "3 eV": 6.3, "5 eV": 8.7}, "plasmonic_quality_−ε1/ε2_at_633_nm": 0.58, "colour_CIELAB": {"L*": 78, "a*": 1, "b*": 3, "C*": 3}, "sunlight_absorbed_by_an_opaque_piece_percent": 41, "daylight_through_a_10_nm_film_percent": 38, "width_of_hyperbolic_range_eV": 0.0, "absorption_of_a_small_sphere_in_water_um2_per_um3": {"400 to 700 nm": 19, "700 to 1350 nm": 7.2}, "mean_interband_ε2_from_800_to_2500_nm": 26}, "ground_state": {"method": "r²SCAN", "program": "dft", "energy_above_hull_meV_per_atom": 69, "magnetic_order": "none"}, "notes_on_the_results": {"notes": ["The free electrons' plasma energy is 5.27 eV (5.7 across c and 4.4 along c). The plasmon is given for light polarised across c, where the crystal conducts best. That polarisation's ε₁ first rises through zero at 3.84 eV, but with an ε₂ of 4.5 that is too damped to count as a plasmon. With such a loss a zero counts only if its width is under a fifth of its energy, and this one's width is 2.44 eV. The lowest zero that is sharp, or has little loss, is the plasmon at 16.26 eV.", "Up to 8 eV, the mean ε₂ of the transitions between bands has a local peak of 8.6 at 5.0 eV. For light polarised across c, the ε₂ of the transitions between bands is already over 1 at 0.3 eV, the lowest energy that is looked at, so no onset is given. A clear window, in which it stays under 1 just above the plasmon, is looked for only where the plasmon lies under 5 eV.", "At 633 nm, by axis, ε is −13 + 16i across c and 4.9 + 6.1i along c. Depending on the polarisation, it reflects 70% across c and 27% along c, a contrast of 43 points.", "Between 0.5 and 5 eV, a small sphere of it in water absorbs with its most prominent peak at 3.49 eV, where its cross-section for each volume is 54 μm² per μm³ and ε is −2.1 + 4.6i for the polarisation that absorbs most. The sphere's plasmon needs ε₁ near −3.5 and a small ε₂.", "From 1.13 eV to 3.84 eV, ε₁ is negative for one polarisation and positive for another, and that is the widest of several such stretches. But to count as hyperbolic it has to be larger in size than ε₂ in both, and no such range is 0.05 eV wide. Within that stretch it comes nearest at 2.52 eV, where ε is −8.5 + 9.6i across c and 7.1 + 4.9i along c."]}, "run_times": {"this_property": ["r²SCAN single point with independent-particle optics (10 atoms, 400 k-points, 200-point k-mesh for the optics, 119 bands, k·p interpolation between the k-points): 81 s on 4 vCPUs (AMD EPYC)."]}}